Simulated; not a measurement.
{"formula": "AcNpTiO6", "space_group": "P312", "property": "band gap", "method": {"name": "HSE06, without phonons or spin–orbit coupling", "program": "dft", "known_error": "We have no test on such magnets, and in our tests on four magnetic dioxides of actinides HSE06 missed the measured gap by 0.3 eV on average."}, "notes": ["The least direct gap is taken within one spin.", "HSE06's band edges were sought on its k-mesh, at points where the ground state's bands lie at or near their edges, and where its own levels pointed to a narrower gap. So a place that symmetry doesn't fix is usually taken from those bands, and is only rough.", "HSE06 with spin–orbit coupling isn't set up here for magnets.", "Spin–orbit coupling, which is left out, splits a partly filled f shell, and may change this gap markedly.", "Coordinates of k are in the reciprocal axes of the conventional cell.", "The remaining notes are on the crystal's structure and ground state.", "A partly filled 5f shell has several states in r²SCAN, and a calculation can end in one that is up to 0.1 eV per atom above the lowest, with another gap and another ranking of the magnetic orders.", "The ground state's moments on neptunium are the spins alone, without the orbital moments that spin–orbit coupling brings. The real moments on neptunium, and their order, may be quite different, or they may vanish.", "r²SCAN puts the filled 5f levels of neptunium too high and the empty ones too low, so the real gap may be much wider than r²SCAN's, as it was by 1.5 to 2 eV in our tests of three dioxides.", "r²SCAN can choose the wrong magnetic order, or give one to a crystal that really has none."], "caution": "Some of these results are doubtful; see the notes after them.", "values": {"band_gap_eV": 2.94, "gap_type": "indirect", "valence_top_at": "A", "conduction_bottom_at": "near k = (0.25, 0, 0)", "least_direct_gap_eV": 3.04, "least_direct_gap_at": "M", "band_gap_with_spin_orbit_eV": null}, "structure": {"cell": {"a": 5.476, "c": 5.276}, "sites": [["Ac", "1a", 0, 0, 0], ["Np", "1d", "1/3", "2/3", 0.5], ["Ti", "1f", "2/3", "1/3", 0.5], ["O", "6l", 0.3827, 0.0206, 0.2904]], "relaxed_in": "r²SCAN", "starting_structure": "a calculated one from the Alexandria database"}, "ground_state": {"method": "r²SCAN", "program": "dft", "energy_above_hull_meV_per_atom": 67, "band_gap_eV": 0.81, "band_gap_with_spin_orbit_eV": 0.5, "magnetic_order": "ferromagnetic", "kind_of_order_is_decided_in_this_method": false}, "notes_on_the_results": {"notes": ["Both edges belong to the majority spin.", "HSE06's state is the lower of two that were found with the d or f orbitals filled differently, by 6 meV per atom.", "The remaining notes are on the crystal's structure and ground state.", "The magnetic order is undecided, since the lowest states are too close to rank with confidence.", "The gap depends on the order: in r²SCAN and on the same k-points, another state, with opposed spins and no net moment, has a gap that is 0.07 eV wider.", "A run with spin–orbit coupling can settle in several states, so it was started both afresh and from the saved density of a run without the coupling. The start from the density gives the values with the coupling, since it ended 106 meV per Np atom below the fresh start, which had a gap of 0.16 eV. These starts can't rule out a still lower state. Each run that read the density was on the DFT code, and its time includes a repeat of the run that saved it."]}, "run_times": {"this_property": ["HSE06 single point with band energies, 2 runs (9 atoms, 4×4×4 k-mesh, bands at 4 k-points, spin-polarised): 3.0 to 6.8 min each on 16 vCPUs (Intel Xeon).", "PBEsol+U single point, 2 runs (9 atoms, 3×3×3 k-mesh, spin-polarised): 10 to 13 s each on 4 vCPUs (Intel Xeon).", "PBEsol+U search for the lowest filling of the orbitals (9 atoms, 3×3×3 k-mesh, spin-polarised, light settings): 43 s on 4 vCPUs (Intel Xeon).", "Together these used 2.7 vCPU-hours."]}}